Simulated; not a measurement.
{"material": "amorphous Hf₅₀Ba₂₄Si₁₈La₈ oxynitride with 42% N", "nominal_atomic_percent": {"Ba": 9.91, "Hf": 20.65, "La": 3.3, "N": 24.66, "O": 34.05, "Si": 7.43}, "how_its_cells_were_made": "The learned potential PET-MAD-S 1.6 cooled 6 melts of about 100 atoms (starting temperature 4300 to 4500 K) at 95 to 99 K/ps, with its pressure corrected to DFT's, to 45% of their starting temperature, and then to 300 K in a few ps. VASP, in r²SCAN+rVV10 without spin, then relaxed each glass's atoms and volume at 0 K. Springs kept the hot anions from pairing. So fast a quench leaves more disorder than a real glass has, and the composition may really crystallise or unmix.", "cell": "Number 1 of 6. One cell's values scatter about the glass's.", "atoms_in_the_cell": {"Ba": 10, "Hf": 21, "La": 3, "N": 25, "O": 35, "Si": 8}, "structure": {"method": "A learned potential's quench, last relaxed in r²SCAN+rVV10 by our DFT code.", "cubic_cell_side_angstrom": 11.608, "positions_angstrom": {"Ba": [[3.25, 11.14, 6.94], [8.31, 4.32, 2.64], [5.61, 7.22, 7.19], [2.14, 3.99, 1.58], [9.76, 7.09, 8.06], [0.35, 5.79, 4.37], [4.65, 3.25, 8.66], [6.74, 11.42, 8.65], [0.08, 9.43, 3.27], [10.55, 2.36, 7.08]], "Hf": [[1.19, 1.1, 4.35], [1.11, 0.19, 0.13], [4.0, 11.59, 3.0], [7.44, 5.48, 9.77], [6.54, 1.29, 5.42], [2.46, 7.74, 1.15], [7.93, 7.94, 1.48], [8.63, 7.23, 4.68], [3.81, 10.55, 10.46], [4.84, 4.95, 4.32], [3.35, 8.36, 4.42], [2.99, 6.84, 9.84], [5.19, 9.19, 1.56], [5.95, 8.07, 10.45], [0.87, 9.17, 9.62], [10.73, 2.39, 1.66], [4.65, 1.53, 0.33], [7.55, 4.32, 6.02], [5.16, 5.18, 0.19], [10.53, 3.96, 10.45], [6.61, 9.77, 4.83]], "La": [[9.74, 10.23, 6.37], [10.97, 6.82, 0.46], [7.75, 11.37, 1.73]], "N": [[1.43, 7.6, 10.92], [6.77, 6.53, 0.4], [1.84, 10.95, 9.96], [10.98, 0.55, 5.24], [4.13, 8.62, 11.48], [7.77, 8.49, 5.99], [7.07, 4.81, 7.85], [2.5, 11.25, 4.36], [9.23, 3.15, 0.44], [3.54, 6.43, 4.16], [7.98, 1.03, 10.8], [4.68, 0.7, 10.1], [0.03, 9.12, 7.7], [9.4, 9.35, 1.18], [3.42, 9.18, 2.56], [4.11, 1.94, 2.45], [6.25, 3.08, 4.22], [2.49, 8.16, 8.36], [9.38, 5.57, 10.21], [11.58, 0.64, 2.62], [5.8, 11.56, 3.96], [6.82, 8.78, 2.96], [5.01, 6.13, 9.92], [0.88, 7.15, 2.19], [6.58, 2.19, 1.32]], "O": [[6.49, 5.82, 4.98], [10.34, 8.04, 5.04], [2.39, 5.19, 8.78], [3.88, 3.93, 5.87], [1.32, 4.21, 6.5], [10.41, 11.48, 11.1], [4.14, 3.38, 11.39], [5.31, 1.29, 6.9], [7.37, 7.48, 9.15], [8.15, 2.43, 6.15], [0.39, 9.94, 0.59], [9.18, 1.59, 2.96], [7.54, 11.22, 6.04], [9.25, 10.76, 3.75], [9.07, 6.76, 2.68], [2.09, 1.78, 6.34], [5.12, 9.51, 9.17], [10.54, 8.87, 10.35], [3.42, 6.05, 0.65], [5.32, 11.12, 1.27], [6.87, 9.29, 0.17], [6.81, 3.75, 10.79], [1.72, 8.43, 5.6], [4.83, 9.13, 5.53], [0.69, 6.53, 7.13], [0.22, 4.78, 11.59], [1.86, 3.13, 4.21], [2.98, 0.16, 0.74], [9.36, 11.49, 8.6], [9.16, 5.43, 5.53], [11.06, 3.91, 2.75], [10.29, 2.07, 9.58], [11.4, 4.48, 8.55], [5.2, 4.44, 2.31], [0.58, 2.1, 0.25]], "Si": [[9.46, 0.74, 9.98], [10.18, 0.5, 3.72], [1.27, 8.13, 7.14], [10.42, 9.88, 0.02], [2.42, 3.25, 5.74], [7.69, 2.53, 11.59], [5.59, 2.77, 2.67], [1.08, 5.11, 7.84]]}}, "density": {"method": "The volume that VASP's r²SCAN+rVV10 gave after the learned potential's quench.", "known_error": "It was 4% from the measured density (root mean square) in 45 oxide glasses and dense films.", "g_per_cm3": 7.08}, "thermal_conductivity": {"method": "Calculated by the harmonic theory of Allen and Feldman, in r²SCAN+rVV10 without spin, by our plane-wave PAW DFT code. That relaxed the cell's atoms again at its volume, to 0.003 eV/Å, and found its force constants by perturbation theory, at 500 eV and Γ. They were interpolated to 4×4×4 wavevectors, with the long-ranged forces of the Born charges. A mode's diffusivity sums its couplings to the others by the heat flux, and we gave that sum's delta function a Gaussian's standard deviation of 1 meV, which is four spacings of the lower half of the modes. The modes have Bose–Einstein statistics, and the structure is frozen at every temperature. Anharmonicity, the long free paths of sound waves, any electrons' heat and a film's interfaces are left out.", "known_error": "It usually reads low, and it failed its check on films. For about 55 bulk oxide glasses at room temperature, it gave a median 0.8 of the measured value, and 0.65 to 1.1 for eight in ten. About a quarter of those were measured as diffusivities, which we multiplied by our own heat capacities. For 19 oxide and nitride films the median was 0.8 too, but that range was 0.5 to 1.6, and it predicted the changes between one laboratory's films no better than assuming none. In–Zn and In–Ga–Zn oxides read 0.45 to 0.75, and no oxide of Hf or Zr could be checked. Other temperatures are nearly unchecked, and the cold values can be much lower still, as Si₃N₄'s was at 100 K.", "at_300_k_w_per_m_k": 0.555, "along_x_y_and_z_at_300_k_w_per_m_k": [0.538, 0.598, 0.528], "by_temperature_w_per_m_k": {"100 K": 0.323, "150 K": 0.408, "200 K": 0.472, "250 K": 0.52, "300 K": 0.555, "400 K": 0.6, "500 K": 0.626, "600 K": 0.642}}, "dielectric_response": {"method": "Perturbation theory in r²SCAN+rVV10 by our DFT code, on a shifted 2×2×2 mesh, with the ions' part from the harmonic modes at Γ. One soft mode can dominate that part in a cell.", "known_error": "These weren't themselves checked against measurements. In 356 oxide cells both constants were a median 2% above those of a method in VASP, whose static constant erred by about 25% against measured oxides. That one was 1.6 to 1.8 times too high for five of nine films with much La or Zr, and only 0.4 to 0.6 of the four highest measured constants, those of Nb₂O₅, SrTa₂O₆, LaLuO₃ and a bismuth borate.", "electronic_dielectric_constant": 4.56, "static_dielectric_constant": 17.1, "mean_born_charges_e": {"Ba": 2.8, "Hf": 4.22, "La": 4.11, "N": -2.93, "O": -2.34, "Si": 3.27}}, "run_times": ["r²SCAN+rVV10 relaxation, perturbation theory with a field and Allen–Feldman sums in our DFT code (102 atoms): 1,010 s on 16 vCPUs (AMD EPYC)."]}